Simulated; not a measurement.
{"title": "The resistivity that dilute C adds to WSi2", "method": "Plane-wave PAW DFT in our DFT code, at 570 eV with a Fermi–Dirac smearing of 0.1 eV. In a small cell of 81 sites, r²SCAN relaxed each defect from one or more shaken starts with no symmetry, and the lowest end was searched for lower electronic and magnetic states in each functional but LAK, which is run without spin, and only where r²SCAN finds no moment. A moment that gains under 0.01 eV is dropped. That form, and up to two within 0.2 eV of it, were then relaxed with their symmetry held in a large cell of 225 sites at the crystal's own lattice, which chose between them. The resistivity is that of a lone defect in the infinite metal, to all orders in the large cell's self-consistent potential (on 3×3×3 k-points), and is averaged over its equivalent sites and orientations. One at.% is one defect for each 100 of the crystal's atoms. At the W site, a separate search in that small cell began with the guest in holes beside the empty site, or in the place of an unlike neighbour that had moved onto it. A few of its lowest new ends were further starts, and were ranked in the large cell too. One is taken if it's lower by about 0.02 eV or more. PBEsol, RPBE and LAK take the same structure, scaled to their own volume of the crystal. It's the cold, dilute limit, with no phonons, clusters or Kondo effect, and with no spin–orbit coupling unless that is named.", "our tests": "In our r²SCAN tests on about ten symmetric defects in six good metals, a denser mesh or a smearing of 0.04 eV changed the resistivity by at most 2%, and a cell of half the size by at most 4% (or 5% for one very weak scatterer). On 28 impurities' places, about twice as many fresh starts of the same kinds found nothing lower by more than about 0.01 eV, but other kinds of start often did. The functionals' spread is no bound on the error. Every guest between the sites also had a separate search, which began with it in a host atom's place. That found a lower form for about one in twelve, all in compounds, and their records give that form or tell of it. About half of all the guests between the sites also had a wider search in VASP, which led to a form lower than ours for about 4% of them, so some of the rest probably have one too. Where H, B, C, N, O, F, P, S, Cl or Ar stands for a host atom, it was also searched from farther off that site. That found a lower form or pair at about one site in five, as their records say. Other guests had that search only in a few roomy hosts. About 600 of the searched sites also had a wider search in VASP, which led to a still lower form or pair at about 4% of them, so some of the rest probably have one too.", "lab check": "This method passed its lab check on elemental metals. The main method differed from the measured residual resistivities of 67 solutes and vacancies, in 12 elemental metals, by 30% on average, where our limit for passing is 35%. The 6 vacancies were off by a factor of 1.6 on average (5 too high), and the 12 solutes in cobalt by a factor of 1.6 on average (11 too low). The worst was a magnetic solute, too low by a factor of 4.9 in r²SCAN, but within a quarter in three other functionals. The main method differed from 6 less certain values, among them Ru's only two, by a factor of 2.3 on average. We found no measurement for Rh, Ir or a compound.", "host": {"formula": "WSi2", "structure": "C11b", "space group": "I4/mmm (139)", "a, b and c in r²SCAN, Å": [3.212, 3.212, 7.804]}, "defects": [{"defect": "C between the sites", "the added resistivity in the dilute limit, in µΩ·cm per at.%, as a mean over directions": {"r²SCAN": 59.1, "PBEsol": 53.2, "RPBE": 54.9, "LAK": 63.9}, "the methods' range, as % of their mean": 19, "that resistivity along each axis, in r²SCAN": {"a": 62.2, "c": 52.8}, "that resistivity from the small cell, in r²SCAN": {"relaxed": 88.7, "relaxed, with spin–orbit coupling": 96.0}, "the relaxed defect, in r²SCAN": {"nearest atoms' distances from it, Å (and those of their sites in the perfect crystal)": ["2 W at 1.89 (1.61)", "4 Si at 2.13 (2.06)"], "largest move of a host atom, Å": 0.28, "swelling of the crystal at a fixed number of sites, Å³, from the stress": 12.4, "Bader charge, e": -2.16, "host atoms' median Bader charges, e": {"W": 0.09, "Si": -0.05}}, "search": {"starts": 7, "of which ended in this form": 3, "next lowest ends, in r²SCAN": [{"eV higher, in the large cell": 0.01, "nearest atoms": {"Si": 3, "W": 2}, "shortest distance, Å": 1.83}, {"eV higher, in the small cell": 0.41, "nearest atoms": {"Si": 2, "W": 1}, "shortest distance, Å": 1.76}]}, "doubts": ["Some of these results are doubtful; see the notes after them."], "notes_on_the_results": {"doubts": ["Defects add very much in this crystal, as they do in semimetals. The value is only the slope at vanishing concentration, with the pure, cold crystal's Fermi level. A whole at.% would shift and blur the bands, and may add far less, as it may at room temperature.", "The small cell's value is 50% higher, so the large one's may not have converged.", "Another form lies within 0.04 eV, and may be the real one.", "In r²SCAN, PBEsol, RPBE and LAK the program warns that the defect's disturbance fills the supercell."]}}, {"defect": "C bound to a vacancy on the W site", "the added resistivity in the dilute limit, in µΩ·cm per at.%, as a mean over directions": {"r²SCAN": 149.0, "PBEsol": 145.0, "RPBE": 148.0, "LAK": 153.0}, "the methods' range, as % of their mean": 5, "that resistivity along each axis, in r²SCAN": {"a": 167.0, "c": 111.0}, "that resistivity from the small cell, in r²SCAN": {"relaxed": 171.0, "relaxed, with spin–orbit coupling": 182.0}, "the relaxed defect, in r²SCAN": {"nearest atoms' distances from it, Å (and those of their sites in the perfect crystal)": ["1 Si at 1.78 (1.44)", "4 Si at 1.99 (2.27)"], "largest move of a host atom, Å": 0.34, "distance from the site's middle, Å": 1.17, "swelling of the crystal at a fixed number of sites, Å³, from the stress": 0.9, "Bader charge, e": -2.99, "host atoms' median Bader charges, e": {"W": 0.1, "Si": -0.05}}, "search": {"starts": 7, "of which ended in this form": 1, "next lowest ends, in r²SCAN": [{"eV higher, in the large cell": 0.17, "nearest atoms": {"Si": 4}, "shortest distance, Å": 1.89}, {"eV higher, in the small cell": 0.22, "nearest atoms": {"Si": 4, "W": 1}, "shortest distance, Å": 1.99}, {"eV higher, in the small cell": 0.29, "nearest atoms": {"Si": 3}, "shortest distance, Å": 1.87}]}, "doubts": ["Some of these results are doubtful; see the notes after them."], "notes_on_the_results": {"doubts": ["Defects add very much in this crystal, as they do in semimetals. The value is only the slope at vanishing concentration, with the pure, cold crystal's Fermi level. A whole at.% would shift and blur the bands, and may add far less, as it may at room temperature.", "Its r²SCAN energy of formation is about 0.3 eV lower than in the small cell, and so may not have converged.", "In LAK the program warns that the defect's disturbance fills the supercell."]}}, {"defect": "C on the Si site", "the added resistivity in the dilute limit, in µΩ·cm per at.%, as a mean over directions": {"r²SCAN": 6.75, "PBEsol": 6.39, "RPBE": 6.53, "LAK": 7.34}, "the methods' range, as % of their mean": 14, "that resistivity along each axis, in r²SCAN": {"a": 7.02, "c": 6.21}, "that resistivity from the small cell, in r²SCAN": {"relaxed": 5.85, "with the host's atoms left on their sites": 4.72, "relaxed, with spin–orbit coupling": 6.39}, "the relaxed defect, in r²SCAN": {"nearest atoms' distances from it, Å (and those of their sites in the perfect crystal)": ["1 Si at 2.07 (1.99)", "4 W at 2.32 (2.38)"], "largest move of a host atom, Å": 0.08, "distance from the site's middle, Å": 0.59, "swelling of the crystal at a fixed number of sites, Å³, from the stress": -3.6, "Bader charge, e": -1.34, "host atoms' median Bader charges, e": {"W": 0.1, "Si": -0.05}}, "search": {"starts": 6, "of which ended in this form": 5, "next lowest ends, in r²SCAN": [{"eV higher, in the small cell": 4.27, "nearest atoms": {"W": 3, "Si": 1}, "shortest distance, Å": 1.87}]}, "doubts": ["Some of these results are doubtful; see the notes after them."], "notes_on_the_results": {"doubts": ["Defects add very much in this crystal, as they do in semimetals. The value is only the slope at vanishing concentration, with the pure, cold crystal's Fermi level. A whole at.% would shift and blur the bands, and may add far less, as it may at room temperature."]}}], "where it sits": {"about": "Each place's energy over the lowest one's, in eV, with any host atom that it replaces returned to the crystal. Vibrations are left out, and this doesn't say how much dissolves. The energies depend on the host's chemical potentials, and are given at the two outer bounds, where one of its own point defects costs nothing. A compound that forms a second phase first can stop an eV or more short of either. A functional is left out if those defects lack it, or if in it they would form by themselves. A place that is lowest at both bounds is lowest at any composition, and otherwise these don't settle it.", "at the bound that is rich in W": {"between the sites": {"r²SCAN": 2.56, "PBEsol": 2.34, "RPBE": 2.18}, "bound to a vacancy on the W site": {"r²SCAN": 6.11, "PBEsol": 5.94, "RPBE": 5.48}, "on the Si site": {"r²SCAN": 0.0, "PBEsol": 0.0, "RPBE": 0.0}}, "at the bound that is rich in Si": {"between the sites": {"r²SCAN": 1.96, "PBEsol": 1.67, "RPBE": 1.56}, "bound to a vacancy on the W site": {"r²SCAN": 0.0, "PBEsol": 0.0, "RPBE": 0.0}, "on the Si site": {"r²SCAN": 2.16, "PBEsol": 1.95, "RPBE": 1.81}}, "halfway between those": {"between the sites": {"r²SCAN": 1.18, "PBEsol": 1.03, "RPBE": 0.97}, "bound to a vacancy on the W site": {"r²SCAN": 1.98, "PBEsol": 1.99, "RPBE": 1.84}, "on the Si site": {"r²SCAN": 0.0, "PBEsol": 0.0, "RPBE": 0.0}}}, "series": ["The resistivity of C between the sites in conductors for wiring (those whose own defects typically add over 60 µΩ·cm per at.%)", "The resistivity of foreign atoms between the sites of WSi2", "The resistivity of C in place of an atom in conductors for wiring (those whose own defects typically add over 60 µΩ·cm per at.%)", "The resistivity of foreign atoms on the W site of WSi2", "The resistivity of foreign atoms on the Si site of WSi2"], "structures, in r²SCAN": {"crystal": {"primitive vectors, Å": [[0.0, -3.2116, 0.0], [-3.2116, 0.0, 0.0], [1.6058, -1.6058, -3.902]], "atoms, Å": ["W 0 0 0", "Si -1.6058 -1.6058 -1.289", "Si 0 -3.2116 -2.6131"], "supercell, in primitive vectors": [[0, 5, 0], [-5, 0, 0], [-4, -1, 3]]}, "C between the sites": {"place in the crystal, Å": [0.0, -1.606, -3.902], "nearest atoms, from there": ["C 0 0 0", "W 1.888 0 0", "W -1.888 0 0", "Si 0 1.689 -1.303", "Si 0 -1.689 -1.303", "Si 0 1.689 1.303", "Si 0 -1.689 1.303", "Si 1.686 0 -2.623", "Si -1.686 0 -2.623", "Si -1.686 0 2.623", "Si 1.686 0 2.623", "W 1.624 3.211 0", "W -1.624 3.211 0", "W 1.624 -3.211 0", "W -1.624 -3.211 0", "Si -3.286 1.65 -1.312", "Si 3.286 1.65 -1.312", "Si -3.286 -1.65 -1.312", "Si 3.286 -1.65 -1.312", "Si -3.286 1.65 1.312", "Si 3.286 1.65 1.312", "Si -3.286 -1.65 1.312", "Si 3.286 -1.65 1.312", "W 0 1.585 -3.858", "W 0 -1.585 -3.858", "W 0 -1.585 3.858", "W 0 1.585 3.858"]}, "C bound to a vacancy on the W site": {"place of the site that lost its atom, Å": [0.0, 0.0, 0.0], "nearest atoms, from there": ["C 0 0 -1.172", "Si -1.404 1.404 -1.184", "Si 1.404 1.404 -1.184", "Si -1.404 -1.404 -1.184", "Si 1.404 -1.404 -1.184", "Si 1.577 1.577 1.28", "Si -1.577 1.577 1.28", "Si 1.577 -1.577 1.28", "Si -1.577 -1.577 1.28", "Si 0 0 2.586", "Si 0 0 -2.95", "W 0 -3.237 0.024", "W 0 3.237 0.024", "W -3.237 0 0.024", "W 3.237 0 0.024", "Si 0 3.178 -2.593", "Si -3.178 0 -2.593", "Si 3.178 0 -2.593", "Si 0 -3.178 -2.593", "Si 0 3.218 2.618", "Si 3.218 0 2.618", "Si -3.218 0 2.618", "Si 0 -3.218 2.618", "W 1.603 1.603 3.905", "W -1.603 1.603 3.905", "W 1.603 -1.603 3.905", "W -1.603 -1.603 3.905"]}, "C on the Si site": {"place in the crystal, Å": [-1.606, -1.606, -1.289], "nearest atoms, from there": ["C 0 0 0.587", "W 1.564 -1.564 1.281", "W -1.564 -1.564 1.281", "W 1.564 1.564 1.281", "W -1.564 1.564 1.281", "Si 1.558 1.558 -1.319", "Si -1.558 1.558 -1.319", "Si 1.558 -1.558 -1.319", "Si -1.558 -1.558 -1.319", "Si 0 0 2.66", "W 0 0 -2.683", "Si 0 -3.201 -0.006", "Si 0 3.201 -0.006", "Si -3.201 0 -0.006", "Si 3.201 0 -0.006", "Si 0 3.21 2.58", "Si -3.21 0 2.58", "Si 3.21 0 2.58", "Si 0 -3.21 2.58", "W 0 3.211 -2.619", "W 3.211 0 -2.619", "W -3.211 0 -2.619", "W 0 -3.211 -2.619"]}}, "run_times": ["r²SCAN relaxation of the perfect crystal in our DFT code (3 atoms): 11 s on 8 vCPUs (AMD EPYC).", "r²SCAN relaxations from several starts, without symmetry, in our DFT code, 4 runs (81 to 82 atoms): 735 to 2,106 s each on 16 vCPUs (AMD EPYC, Intel Xeon).", "r²SCAN relaxation in our DFT code, 4 runs (225 to 226 atoms): 177 to 718 s each on 16 vCPUs (AMD EPYC).", "r²SCAN search for lower electronic states in our DFT code, 3 runs (81 to 82 atoms): 289 to 615 s each on 16 vCPUs (AMD EPYC).", "PBEsol stresses of the perfect crystal, for its volume, in our DFT code (3 atoms): 13 s on 8 vCPUs (AMD EPYC).", "PBEsol search for lower electronic states in our DFT code, 3 runs (81 to 82 atoms): 137 to 219 s each on 16 vCPUs (AMD EPYC).", "RPBE stresses of the perfect crystal, for its volume, in our DFT code (3 atoms): 18 s on 8 vCPUs (AMD EPYC).", "RPBE search for lower electronic states in our DFT code, 3 runs (81 to 82 atoms): 131 to 193 s each on 16 vCPUs (AMD EPYC).", "r²SCAN residual resistivity in our DFT code, 7 runs (81 to 226 atoms): 72 to 445 s each on 16 vCPUs (AMD EPYC, Intel Xeon).", "PBEsol residual resistivity in our DFT code, 3 runs (225 to 226 atoms): 208 to 305 s each on 16 vCPUs (AMD EPYC).", "RPBE residual resistivity in our DFT code, 3 runs (225 to 226 atoms): 190 to 333 s each on 16 vCPUs (AMD EPYC).", "LAK stresses of the perfect crystal, for its volume, in our DFT code (3 atoms): 16 s on 8 vCPUs (AMD EPYC).", "LAK residual resistivity in our DFT code, 3 runs (225 to 226 atoms): 331 to 397 s each on 16 vCPUs (AMD EPYC).", "r²SCAN+SOC residual resistivity in our DFT code, 3 runs (81 to 82 atoms): 591 to 785 s each on 16 vCPUs (AMD EPYC, Intel Xeon).", "r²SCAN single point on the perfect supercell in our DFT code, 2 runs (81 to 225 atoms): 11 to 46 s each on 16 vCPUs (AMD EPYC).", "PBEsol single point on the perfect supercell in our DFT code (225 atoms): 43 s on 16 vCPUs (AMD EPYC).", "RPBE single point on the perfect supercell in our DFT code (225 atoms): 42 s on 16 vCPUs (AMD EPYC).", "r²SCAN stresses of the perfect crystal, for its volume, in our DFT code (3 atoms): 19 s on 8 vCPUs (AMD EPYC).", "r²SCAN relaxation in our DFT code, in which at least one calculation stopped for want of memory, 2 runs: 327 to 364 s each on 16 vCPUs (AMD EPYC).", "r²SCAN relaxation in our DFT code, 2 runs (225 atoms): 28 to 36 s each on one H200."]}